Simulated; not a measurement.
{"formula": "CoInZrS3", "space_group": "Cmcm", "property": "refractive index and optical absorption", "method": {"name": "r²SCAN by independent particles, moved to HSE06's gap, without excitons, local fields, phonons or spin–orbit coupling", "program": "dft", "known_error": "We have no test on magnets, and in our tests on 54 other crystals with direct gaps over 1.2 eV, it missed the refractive index measured below the gap by 3% on average."}, "notes": ["In a magnet one shift for all transitions is crude, and those within an ion's own shell, which colour many such crystals, are missing.", "Spin–orbit coupling, which is left out, may change the gap and this spectrum.", "HSE06 can open a false gap in a magnetic chalcogenide, pnictide or intermetallic compound of V, Cr, Fe, Co or Ni that is really a metal, or make a real gap far too wide: in one of our tests three times the measured one.", "The onsets share the error of HSE06's gap. In our tests on 44 magnetic insulators of 3d metals, HSE06 missed the measured gap, mostly an edge of absorption, by 0.7 eV on average, and was usually too wide.", "The remaining notes are on the crystal's structure and ground state.", "r²SCAN's large moments can open a gap in a chalcogenide or pnictide of Fe, Co or Ni that is really a metal, as FeSe is, though a real gap may also be over twice as wide.", "r²SCAN can choose the wrong magnetic order, or give one to a crystal that really has none.", "r²SCAN puts the magnetic metals Cr, Fe and Co too low in energy beside many of their compounds, so this crystal's energy above the hull may be too high."], "structure": {"cell": {"a": 3.66, "b": 14.034, "c": 9.805}, "sites": [["Co", "4c", 0, 0.4535, 0.25], ["In", "4c", 0, 0.7319, 0.25], ["Zr", "4a", 0, 0, 0], ["S", "4c", 0, 0.0576, 0.25], ["S", "8f", 0, 0.3741, 0.0498]], "relaxed_in": "r²SCAN", "starting_structure": "a calculated one from the Open Quantum Materials Database"}, "values": {"refractive_index_at_long_wavelengths": 3.4, "electronic_permittivity": 11.6, "refractive_index_at_589_nm": 3.92, "refractive_index_at_589_nm_by_polarisation": {"along a": 3.87, "along b": 3.8, "along c": 4.09}, "birefringence_at_long_wavelengths": 0.488, "birefringence_at_589_nm": 0.285, "abbe_number": null, "onset_of_direct_absorption_at_1_per_μm_eV": 1.29, "onset_above_band_gap_eV": 0.17, "onset_of_direct_absorption_at_10_per_μm_eV": 1.75, "direct_absorption_at_589_nm_per_μm": 23, "efficiency_of_an_ideal_solar_cell_0.5_μm_thick_by_direct_absorption_percent": 26.9}, "ground_state": {"method": "r²SCAN", "program": "dft", "energy_above_hull_meV_per_atom": 50, "magnetic_order": "antiferromagnetic"}, "notes_on_the_results": {"notes": ["Every transition is moved up by 0.57 eV, which makes the least direct gap 1.22 eV, as in HSE06. The band gap in HSE06 is 1.11 eV, and without phonons nothing is absorbed between the two.", "The transition across r²SCAN's least direct gap is forbidden or nearly so: its Kane energy 2|p|²/m is under 0.01 eV. The first transition at that point whose mean Kane energy is 1 eV or more lies 0.76 eV higher.", "Some polarisation reaches 1 per μm at 1.26 eV, and at 1.65 eV all of them do, a spread of 0.39 eV. By axis, it is first reached at 1.65 eV along a, 1.49 eV along b and 1.26 eV along c.", "Up to 8 eV, the mean ε₂, smoothed by 0.1 eV, has peaks of 13 at 2.8 eV and 8.7 at 6.2 eV.", "Light of 589 nm lies above the direct gap, so the index there is the real part of a complex one, which we haven't tested and which can change fast with the wavelength. The mean index doesn't rise from 656 nm to 486, where it is 3.99 and 3.95, so it has no Abbe number.", "Sunlight (AM1.5G) offers 43.9 mA/cm² above the band gap of 1.11 eV, of which a film 500 nm thick on a mirror, with no reflection at its front, absorbs 35.8 by direct transitions. With only the radiative loss of a perfect absorber with that gap, a film's efficiency would be 26.9%."]}, "run_times": {"this_property": ["HSE06 single point with band energies (24 atoms, 20 k-points, bands at 8 k-points, spin-polarised): 2.1 min on 16 vCPUs (AMD EPYC).", "r²SCAN single point with independent-particle optics (24 atoms, 90 k-points, 256 bands, k·p interpolation between the k-points, spin-polarised): 3.3 min on 16 vCPUs (AMD EPYC).", "r²SCAN single point with independent-particle optics (24 atoms, 90 k-points, 1 k-point for the optics, 74 empty bands, spin-polarised): 65 s on 16 vCPUs (AMD EPYC).", "Together these used 1.7 vCPU-hours."]}}